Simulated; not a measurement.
{"material": "PdSn on c-BN(110)", "family": "contacts to nitride semiconductors", "design": {"semiconductor": "c-BN", "face": "(110)", "contact": "PdSn"}, "name": "PdSn on c-BN(110)", "semiconductor": "c-BN", "semiconductor_face": "(110)", "contact": "PdSn", "contact_structure": "relaxed from COD 9008938", "contact_space_group": "Pnma", "spin": "none, so any magnetic order is left out", "terminating_element": null, "segregated_element": null, "method": "Periodic cells of alternating semiconductor and contact, each with two interfaces and its own orientation of the contact, which takes the strain. The learned potential PET-MAD chose each cell's endings and arrangement. Our DFT code then relaxed all but the semiconductor's middle in r²SCAN (PAW, 480 eV). A barrier joins r²SCAN's Fermi level to the bulk's HSE06 band edges through the electrostatic potential in that middle, with spin–orbit coupling in the valence edge. It and the interface energy are means of the cell's two interfaces. The interface energy is against the bulk semiconductor and the strained contact, whose strain energy is the learned potential's, at the chemical potentials given, which are in the middle of any range that is left free, and against the pure element for any added atoms. That with no reservoir has each cell at the potentials that favour it least, of those that the two crystals allow. A relaxation has settled once its forces are under 0.12 eV/Å and the next step promises under 0.03 eV, or once they are under 0.35 eV/Å and two steps have gained under 0.03 eV.", "check_against_measurements": {"summary": "This method failed its comparison with measurements on such contacts. Against published electron barriers of 13 contacts on GaN and AlN, it was 1.16 eV off (root mean square), though studies of n-type and p-type layers differ by more than that among themselves. Within one study, the difference between two contacts was 1.00 eV off, which is worse than the 0.42 eV of predicting none. AlGaN₂, BN, most compounds and interface energies are unchecked. That comparison came before the search was made to favour stoichiometric faces, and a rerun of most of its cases was still worse than predicting none. The calculated gaps of GaN and AlN are 3.15 and 5.61 eV, against a measured 3.43 (Liu et al., MRS Proceedings) and 6.02 (Physical Review B 82, 075208, 2010). So these values are this method's, and aren't known to be a real contact's.", "properties": {}}, "notes": ["every interface is clean and at 0 K; the search lets the outer 3 to 4 Å of each crystal mix, which for a reactive metal can take up most or all of the contact, as that may be only 11 Å thick", "the search is short and can miss the lowest arrangement, and the barriers have no image lowering or band bending", "the k-mesh is shifted to leave out the zone's centre, so states at a band's very edge aren't sampled; a negative barrier means that the Fermi level lies in the band, and its size is rough", "VASP supplied the band edges' small steps from the k-mesh to the true extrema, and the spin–orbit shift", "in choosing the cells, any more or less N than a stoichiometric face has was priced at whichever end of the semiconductor's range of chemical potentials favours it least"], "electron_barrier_eV": 2.42, "hole_barrier_eV": 3.36, "hse06_band_gap_eV": 5.78, "interface_energy_J_per_m2": 3.76, "interface_energy_with_no_reservoir_J_per_m2": 3.92, "values_are": "means over the cells", "cells_without_a_result": 0, "barrier_standard_error_eV": 0.19, "barrier_standard_error_is": "from the 0.27 eV by which such a contact's cells usually scatter", "chemical_potentials_against_the_elements_eV": {"B": -1.32, "N": -1.32, "Pd": -0.57, "Sn": -0.57}, "cells": [{"contact_face": "(111)", "contact_strains_percent": [6.0, -1.1], "area_angstrom2": 55.4, "formula": "B96N96Pd18Sn16", "electron_barrier_eV": 2.41, "hole_barrier_eV": 3.37, "interface_energy_J_per_m2": 3.75, "k_mesh": [4, 4, 1], "largest_force_eV_per_angstrom": 0.299, "relaxation_settled": true, "thickest_mixed_layer_angstrom": 0.0, "contact_atoms": 34, "contact_atoms_over_3.6_angstrom_from_the_semiconductors": 18, "structure_from_the_learned_potential": {"lattice_angstrom": [[-2.555, 7.227, 0.0], [-7.665, 0.0, 0.0], [-0.64, 1.292, 33.785]], "species": ["Pd", "Pd", "Sn", "Pd", "Sn", "Sn", "Pd", "Sn", "Pd", "Pd", "N", "N", "N", "N", "N", "N", "B", "B", "B", "B", "B", "B", "B", "B", "N", "N", "N", "N", "B", "B", "N", "N", "B", "B", "N", "N", "N", "N", "N", "N", "B", "B", "B", "B", "B", "B", "B", "B", "B", "N", "N", "B", "B", "N", "N", "N", "N", "B", "B", "B", "N", "B", "N", "B", "N", "B", "N", "N", "N", "B", "N", "N", "N", "N", "N", "N", "B", "B", "B", "B", "B", "B", "N", "N", "N", "N", "N", "N", "B", "B", "B", "B", "B", "B", "N", "N", "N", "N", "N", "N", "B", "B", "B", "B", "B", "B", "N", "N", "N", "N", "N", "N", "B", "B", "B", "B", "B", "B", "N", "N", "N", "N", "N", "N", "B", "B", "B", "B", "B", "B", "N", "N", "N", "N", "N", "N", "B", "B", "B", "B", "B", "B", "N", "B", "N", "B", "N", "B", "N", "B", "B", "N", "B", "N", "B", "N", "N", "B", "B", "N", "B", "N", "N", "N", "B", "B", "B", "B", "B", "B", "B", "B", "N", "N", "N", "N", "N", "N", "B", "N", "B", "B", "B", "N", "N", "N", "B", "N", "N", "B", "B", "B", "B", "B", "B", "B", "N", "N", "N", "N", "N", "N", "Pd", "Pd", "Sn", "Pd", "Sn", "Sn", "Pd", "Sn", "Pd", "Pd", "Sn", "Pd", "Sn", "Sn", "Pd", "Sn", "Pd", "Pd", "Sn", "Pd", "Sn", "Sn", "Pd", "Sn"], "cartesian_positions_angstrom": [[-8.132, 6.338, -14.269], [-6.833, 1.998, -13.766], [-1.866, 1.825, -12.975], [-4.227, 3.371, -12.804], [-2.535, 5.505, -12.693], [-6.781, 4.461, -12.578], [-5.101, 6.53, -12.21], [-4.972, 0.771, -12.178], [-7.622, 0.606, -11.353], [-8.867, 3.882, -11.14], [-5.107, 6.241, -9.608], [-2.552, 6.28, -9.586], [-5.11, 2.647, -9.584], [-7.654, 6.259, -9.568], [-2.542, 2.63, -9.559], [-7.683, 2.632, -9.562], [-8.924, 5.491, -9.508], [-6.384, 1.935, -9.424], [-6.39, 5.583, -9.355], [-3.841, 1.978, -9.357], [-3.83, 5.589, -9.359], [-1.28, 1.92, -9.338], [-5.108, 3.603, -8.337], [-5.117, -0.016, -8.337], [-6.391, 4.477, -8.334], [-3.831, 0.871, -8.337], [-3.822, 4.488, -8.338], [-6.392, 0.871, -8.333], [-2.558, -0.01, -8.318], [-7.654, -0.019, -8.302], [-1.276, 0.855, -8.304], [-8.945, 4.489, -8.313], [-2.545, 3.603, -8.298], [-7.673, 3.605, -8.299], [-5.11, 6.304, -7.032], [-5.103, 2.704, -7.033], [-7.663, 6.318, -7.027], [-2.558, 6.313, -7.021], [-7.664, 2.696, -7.026], [-2.555, 2.697, -7.018], [-8.942, 5.42, -7.009], [-6.38, 1.805, -7.007], [-6.392, 5.415, -6.996], [-3.832, 1.804, -6.999], [-3.828, 5.413, -6.995], [-1.276, 1.803, -6.98], [-2.553, -0.01, -5.741], [-5.107, 3.606, -5.745], [-5.111, -0.004, -5.741], [-3.834, 4.511, -5.751], [-3.83, 0.896, -5.756], [-2.553, 3.609, -5.737], [-7.659, -0.002, -5.735], [-6.384, 4.509, -5.751], [-1.279, 0.896, -5.743], [-6.385, 0.904, -5.753], [-8.942, 4.514, -5.753], [-7.664, 3.609, -5.74], [-3.831, 1.807, -4.468], [-3.832, 5.42, -4.465], [-2.552, 6.317, -4.47], [-6.389, 5.417, -4.464], [-2.554, 2.708, -4.47], [-6.385, 1.808, -4.464], [-5.113, 6.318, -4.472], [-1.278, 1.805, -4.459], [-5.109, 2.71, -4.474], [-7.667, 2.706, -4.472], [-7.664, 6.321, -4.472], [-8.938, 5.417, -4.466], [-1.278, 0.903, -3.194], [-8.942, 4.517, -3.194], [-6.387, 0.903, -3.194], [-6.387, 4.517, -3.194], [-3.832, 0.903, -3.194], [-3.832, 4.517, -3.194], [-7.665, 3.613, -3.194], [-5.11, 0.0, -3.194], [-5.11, 3.613, -3.194], [-2.555, 0.0, -3.194], [-2.555, 3.613, -3.194], [0.0, 0.0, -3.194], [-7.665, 2.71, -1.916], [-7.665, 6.323, -1.916], [-5.11, 2.71, -1.916], [-5.11, 6.323, -1.916], [-2.555, 2.71, -1.916], [-2.555, 6.323, -1.916], [-6.387, 5.42, -1.916], [-3.832, 1.807, -1.916], [-3.832, 5.42, -1.916], [-1.278, 1.807, -1.916], [-8.942, 5.42, -1.916], [-6.387, 1.807, -1.916], [-6.387, 4.517, -0.639], [-3.832, 0.903, -0.639], [-3.832, 4.517, -0.639], [-1.278, 0.903, -0.639], [-8.942, 4.517, -0.639], [-6.387, 0.903, -0.639], [-5.11, 7.227, -0.639], [-2.555, 3.613, -0.639], [-2.555, 7.227, -0.639], [-7.665, 3.613, -0.639], [-7.665, 7.227, -0.639], [-5.11, 3.613, -0.639], [-5.11, 6.323, 0.639], [-2.555, 2.71, 0.639], [-2.555, 6.323, 0.639], [-7.665, 2.71, 0.639], [-7.665, 6.323, 0.639], [-5.11, 2.71, 0.639], [-1.278, 1.807, 0.639], [-8.942, 5.42, 0.639], [-6.387, 1.807, 0.639], [-6.387, 5.42, 0.639], [-3.832, 1.807, 0.639], [-3.832, 5.42, 0.639], [-1.278, 0.903, 1.916], [-8.942, 4.517, 1.916], [-6.387, 0.903, 1.916], [-6.387, 4.517, 1.916], [-3.832, 0.903, 1.916], [-3.832, 4.517, 1.916], [-7.665, 3.613, 1.916], [-5.11, 0.0, 1.916], [-5.11, 3.613, 1.916], [-2.555, 0.0, 1.916], [-2.555, 3.613, 1.916], [0.0, 0.0, 1.916], [-7.665, 2.71, 3.194], [-7.665, 6.323, 3.194], [-5.11, 2.71, 3.194], [-5.11, 6.323, 3.194], [-2.555, 2.71, 3.194], [-2.555, 6.323, 3.194], [-6.387, 5.42, 3.194], [-3.832, 1.807, 3.194], [-3.832, 5.42, 3.194], [-1.278, 1.807, 3.194], [-8.942, 5.42, 3.194], [-6.387, 1.807, 3.194], [-3.838, 0.896, 4.467], [-2.554, -0.001, 4.466], [-8.944, 4.511, 4.47], [-5.112, -0.008, 4.467], [-3.834, 4.517, 4.473], [-5.109, 3.614, 4.465], [-1.278, 0.901, 4.47], [-2.558, 3.614, 4.462], [-7.665, 3.612, 4.463], [-6.389, 4.513, 4.474], [-7.667, -0.004, 4.468], [-6.388, 0.896, 4.472], [-3.836, 1.801, 5.732], [-5.114, 6.323, 5.758], [-2.561, 2.705, 5.738], [-3.832, 5.419, 5.742], [-8.944, 5.415, 5.739], [-7.666, 6.318, 5.757], [-1.283, 1.801, 5.737], [-5.115, 2.703, 5.75], [-7.671, 2.704, 5.746], [-2.556, 6.322, 5.756], [-6.389, 5.414, 5.746], [-6.393, 1.799, 5.744], [-2.556, 3.607, 6.987], [-5.115, 3.611, 6.991], [-2.561, 0.008, 6.998], [-5.111, 0.004, 6.995], [-7.67, 3.608, 6.993], [-7.667, -0.006, 7.012], [-1.278, 0.889, 7.018], [-3.839, 0.9, 7.018], [-3.836, 4.5, 7.024], [-8.947, 4.507, 7.024], [-6.391, 0.888, 7.029], [-6.394, 4.5, 7.031], [-1.279, 1.801, 8.283], [-2.561, 2.68, 8.293], [-3.826, 5.41, 8.3], [-3.834, 1.802, 8.308], [-8.952, 5.413, 8.32], [-7.666, 2.681, 8.316], [-2.566, 6.295, 8.329], [-7.669, 6.29, 8.33], [-6.392, 5.413, 8.316], [-5.108, 6.29, 8.324], [-5.114, 2.682, 8.336], [-6.4, 1.79, 8.332], [-5.126, 0.17, 9.357], [-2.569, 0.165, 9.356], [-5.104, 3.775, 9.359], [-7.674, 3.743, 9.399], [-2.536, 3.708, 9.416], [-7.677, 0.113, 9.466], [-8.938, 4.452, 9.553], [-3.841, 0.836, 9.559], [-1.301, 0.882, 9.573], [-6.394, 0.836, 9.582], [-3.819, 4.447, 9.588], [-6.383, 4.444, 9.594], [-1.429, 2.619, 11.154], [-3.404, 5.922, 11.293], [-6.075, 5.467, 12.014], [-8.221, 7.157, 12.351], [-3.966, 2.08, 12.337], [-0.599, 0.755, 12.816], [-6.626, 2.932, 12.8], [-9.14, 4.602, 12.876], [-4.205, 4.452, 13.789], [-2.942, 0.1, 14.114], [-5.654, -0.052, 15.03], [-7.954, 1.628, 15.316], [-6.356, 3.772, 15.339], [-3.069, 2.45, 15.453], [-9.08, 4.567, 15.599], [-3.693, 6.22, 15.804], [-6.431, 6.07, 16.778], [-5.204, 1.738, 17.044], [-8.026, 1.57, 17.965], [-2.617, 3.187, 18.089], [-8.617, 5.263, 18.255], [-5.335, 4.03, 18.436], [-3.724, 6.171, 18.486], [-3.432, 0.629, 18.856]]}, "structure_relaxed_in_r2scan": {"lattice_angstrom": [[-2.555, 7.227, 0.0], [-7.665, 0.0, 0.0], [-0.837, 1.323, 33.861]], "species": ["Pd", "Pd", "Sn", "Pd", "Sn", "Sn", "Pd", "Sn", "Pd", "Pd", "N", "N", "N", "N", "N", "N", "B", "B", "B", "B", "B", "B", "B", "B", "N", "N", "N", "N", "B", "B", "N", "N", "B", "B", "N", "N", "N", "N", "N", "N", "B", "B", "B", "B", "B", "B", "B", "B", "B", "N", "N", "B", "B", "N", "N", "N", "N", "B", "B", "B", "N", "B", "N", "B", "N", "B", "N", "N", "N", "B", "N", "N", "N", "N", "N", "N", "B", "B", "B", "B", "B", "B", "N", "N", "N", "N", "N", "N", "B", "B", "B", "B", "B", "B", "N", "N", "N", "N", "N", "N", "B", "B", "B", "B", "B", "B", "N", "N", "N", "N", "N", "N", "B", "B", "B", "B", "B", "B", "N", "N", "N", "N", "N", "N", "B", "B", "B", "B", "B", "B", "N", "N", "N", "N", "N", "N", "B", "B", "B", "B", "B", "B", "N", "B", "N", "B", "N", "B", "N", "B", "B", "N", "B", "N", "B", "N", "N", "B", "B", "N", "B", "N", "N", "N", "B", "B", "B", "B", "B", "B", "B", "B", "N", "N", "N", "N", "N", "N", "B", "N", "B", "B", "B", "N", "N", "N", "B", "N", "N", "B", "B", "B", "B", "B", "B", "B", "N", "N", "N", "N", "N", "N", "Pd", "Pd", "Sn", "Pd", "Sn", "Sn", "Pd", "Sn", "Pd", "Pd", "Sn", "Pd", "Sn", "Sn", "Pd", "Sn", "Pd", "Pd", "Sn", "Pd", "Sn", "Sn", "Pd", "Sn"], "cartesian_positions_angstrom": [[-8.007, 6.337, -14.277], [-6.74, 1.998, -13.854], [-1.826, 1.834, -12.972], [-4.169, 3.388, -12.856], [-2.507, 5.528, -12.755], [-6.759, 4.403, -12.576], [-5.121, 6.519, -12.286], [-4.998, 0.819, -12.156], [-7.614, 0.608, -11.4], [-8.891, 3.897, -11.179], [-5.11, 6.277, -9.588], [-2.56, 6.306, -9.593], [-5.112, 2.669, -9.567], [-7.654, 6.286, -9.559], [-2.547, 2.661, -9.544], [-7.688, 2.672, -9.54], [-8.925, 5.489, -9.564], [-6.393, 1.936, -9.456], [-6.395, 5.61, -9.366], [-3.841, 2.002, -9.362], [-3.833, 5.616, -9.367], [-1.279, 1.942, -9.362], [-5.116, 3.634, -8.356], [-5.118, 0.001, -8.344], [-6.39, 4.514, -8.326], [-3.839, 0.905, -8.326], [-3.825, 4.519, -8.33], [-6.388, 0.89, -8.326], [-2.565, 0.023, -8.34], [-7.654, 0.003, -8.331], [-1.28, 0.879, -8.311], [-8.942, 4.52, -8.308], [-2.541, 3.638, -8.316], [-7.674, 3.636, -8.313], [-5.118, 6.334, -7.027], [-5.11, 2.728, -7.029], [-7.666, 6.329, -7.014], [-2.553, 6.334, -7.023], [-7.665, 2.715, -7.016], [-2.552, 2.718, -7.012], [-8.941, 5.425, -7.017], [-6.383, 1.82, -7.019], [-6.393, 5.433, -6.999], [-3.836, 1.829, -7.002], [-3.834, 5.442, -7.005], [-1.276, 1.818, -7.002], [-2.558, 0.004, -5.749], [-5.109, 3.617, -5.748], [-5.114, 0.004, -5.748], [-3.832, 4.524, -5.75], [-3.833, 0.908, -5.748], [-2.554, 3.62, -5.743], [-7.661, 0.008, -5.747], [-6.389, 4.517, -5.742], [-1.281, 0.905, -5.748], [-6.386, 0.911, -5.75], [-8.942, 4.517, -5.739], [-7.668, 3.614, -5.743], [-3.831, 1.813, -4.463], [-3.832, 5.425, -4.464], [-2.558, 6.331, -4.473], [-6.386, 5.428, -4.463], [-2.555, 2.716, -4.471], [-6.387, 1.814, -4.466], [-5.107, 6.33, -4.475], [-1.279, 1.811, -4.465], [-5.107, 2.713, -4.472], [-7.667, 2.713, -4.469], [-7.666, 6.328, -4.472], [-8.945, 5.427, -4.466], [-1.278, 0.903, -3.194], [-8.942, 4.517, -3.194], [-6.387, 0.903, -3.194], [-6.387, 4.517, -3.194], [-3.832, 0.903, -3.194], [-3.832, 4.517, -3.194], [-7.665, 3.613, -3.194], [-5.11, 0.0, -3.194], [-5.11, 3.613, -3.194], [-2.555, 0.0, -3.194], [-2.555, 3.613, -3.194], [0.0, 0.0, -3.194], [-7.665, 2.71, -1.916], [-7.665, 6.323, -1.916], [-5.11, 2.71, -1.916], [-5.11, 6.323, -1.916], [-2.555, 2.71, -1.916], [-2.555, 6.323, -1.916], [-6.387, 5.42, -1.916], [-3.832, 1.807, -1.916], [-3.832, 5.42, -1.916], [-1.278, 1.807, -1.916], [-8.942, 5.42, -1.916], [-6.387, 1.807, -1.916], [-6.387, 4.517, -0.639], [-3.832, 0.903, -0.639], [-3.832, 4.517, -0.639], [-1.278, 0.903, -0.639], [-8.942, 4.517, -0.639], [-6.387, 0.903, -0.639], [-5.11, 7.227, -0.639], [-2.555, 3.613, -0.639], [-2.555, 7.227, -0.639], [-7.665, 3.613, -0.639], [-7.665, 7.227, -0.639], [-5.11, 3.613, -0.639], [-5.11, 6.323, 0.639], [-2.555, 2.71, 0.639], [-2.555, 6.323, 0.639], [-7.665, 2.71, 0.639], [-7.665, 6.323, 0.639], [-5.11, 2.71, 0.639], [-1.278, 1.807, 0.639], [-8.942, 5.42, 0.639], [-6.387, 1.807, 0.639], [-6.387, 5.42, 0.639], [-3.832, 1.807, 0.639], [-3.832, 5.42, 0.639], [-1.278, 0.903, 1.916], [-8.942, 4.517, 1.916], [-6.387, 0.903, 1.916], [-6.387, 4.517, 1.916], [-3.832, 0.903, 1.916], [-3.832, 4.517, 1.916], [-7.665, 3.613, 1.916], [-5.11, 0.0, 1.916], [-5.11, 3.613, 1.916], [-2.555, 0.0, 1.916], [-2.555, 3.613, 1.916], [0.0, 0.0, 1.916], [-7.665, 2.71, 3.194], [-7.665, 6.323, 3.194], [-5.11, 2.71, 3.194], [-5.11, 6.323, 3.194], [-2.555, 2.71, 3.194], [-2.555, 6.323, 3.194], [-6.387, 5.42, 3.194], [-3.832, 1.807, 3.194], [-3.832, 5.42, 3.194], [-1.278, 1.807, 3.194], [-8.942, 5.42, 3.194], [-6.387, 1.807, 3.194], [-3.831, 0.909, 4.47], [-2.557, 0.006, 4.462], [-8.94, 4.518, 4.467], [-5.109, 0.009, 4.463], [-3.833, 4.519, 4.47], [-5.112, 3.617, 4.467], [-1.28, 0.907, 4.469], [-2.554, 3.616, 4.466], [-7.66, 3.62, 4.465], [-6.385, 4.525, 4.474], [-7.666, 0.008, 4.466], [-6.387, 0.908, 4.471], [-3.832, 1.81, 5.742], [-5.108, 6.324, 5.741], [-2.556, 2.711, 5.744], [-3.831, 5.42, 5.746], [-8.942, 5.417, 5.745], [-7.664, 6.323, 5.741], [-1.278, 1.808, 5.742], [-5.113, 2.708, 5.748], [-7.664, 2.709, 5.741], [-2.554, 6.32, 5.741], [-6.387, 5.423, 5.749], [-6.39, 1.805, 5.749], [-2.551, 3.624, 7.007], [-5.11, 3.629, 6.998], [-2.557, 0.014, 6.998], [-5.112, 0.013, 6.998], [-7.665, 3.621, 7.007], [-7.662, 0.003, 7.018], [-1.277, 0.905, 7.015], [-3.834, 0.912, 7.013], [-3.831, 4.521, 7.017], [-8.941, 4.525, 7.021], [-6.387, 0.906, 7.022], [-6.388, 4.524, 7.024], [-1.279, 1.817, 8.308], [-2.558, 2.698, 8.289], [-3.823, 5.431, 8.32], [-3.83, 1.826, 8.325], [-8.95, 5.438, 8.337], [-7.661, 2.691, 8.312], [-2.565, 6.317, 8.326], [-7.664, 6.312, 8.327], [-6.388, 5.437, 8.335], [-5.106, 6.319, 8.326], [-5.112, 2.705, 8.32], [-6.395, 1.802, 8.354], [-5.123, 0.182, 9.371], [-2.571, 0.191, 9.374], [-5.104, 3.79, 9.356], [-7.673, 3.744, 9.411], [-2.538, 3.708, 9.438], [-7.678, 0.101, 9.528], [-8.936, 4.458, 9.536], [-3.845, 0.864, 9.546], [-1.301, 0.904, 9.568], [-6.386, 0.849, 9.573], [-3.823, 4.468, 9.57], [-6.379, 4.459, 9.572], [-1.452, 2.679, 11.171], [-3.304, 5.897, 11.34], [-5.996, 5.546, 12.035], [-8.15, 7.231, 12.409], [-3.902, 2.173, 12.393], [-0.533, 0.786, 12.783], [-6.597, 2.973, 12.726], [-9.044, 4.641, 12.919], [-4.273, 4.473, 13.842], [-2.896, 0.152, 14.121], [-5.657, -0.051, 15.068], [-7.992, 1.573, 15.343], [-6.379, 3.711, 15.352], [-3.072, 2.491, 15.487], [-9.041, 4.576, 15.646], [-3.725, 6.196, 15.831], [-6.497, 6.025, 16.822], [-5.239, 1.734, 17.064], [-8.113, 1.555, 17.991], [-2.709, 3.178, 18.157], [-8.732, 5.288, 18.292], [-5.4, 4.011, 18.471], [-3.805, 6.172, 18.516], [-3.495, 0.635, 18.866]]}}, {"contact_face": "(111)", "contact_strains_percent": [6.0, -1.1], "area_angstrom2": 55.4, "formula": "B96N96Pd18Sn20", "electron_barrier_eV": 2.43, "hole_barrier_eV": 3.35, "interface_energy_J_per_m2": 3.77, "k_mesh": [4, 4, 1], "largest_force_eV_per_angstrom": 0.245, "relaxation_settled": true, "thickest_mixed_layer_angstrom": 0.0, "contact_atoms": 38, "contact_atoms_over_3.6_angstrom_from_the_semiconductors": 26, "structure_from_the_learned_potential": {"lattice_angstrom": [[2.555, 7.227, 0.0], [-7.665, 0.0, 0.0], [2.433, 2.758, 35.539]], "species": ["Sn", "Sn", "Pd", "Pd", "Pd", "Pd", "Sn", "Sn", "Pd", "Sn", "Sn", "N", "N", "B", "N", "N", "N", "N", "B", "B", "B", "B", "B", "N", "B", "N", "N", "N", "B", "N", "B", "B", "N", "B", "B", "N", "N", "B", "N", "N", "N", "N", "B", "B", "B", "B", "B", "B", "N", "B", "N", "B", "N", "N", "B", "B", "B", "N", "N", "N", "B", "B", "N", "N", "B", "N", "B", "N", "N", "B", "B", "N", "N", "N", "N", "N", "N", "B", "B", "B", "B", "B", "B", "N", "N", "N", "N", "N", "N", "B", "B", "B", "B", "B", "B", "N", "N", "N", "N", "N", "N", "B", "B", "B", "B", "B", "B", "N", "N", "N", "N", "N", "N", "B", "B", "B", "B", "B", "B", "N", "N", "N", "N", "N", "N", "B", "B", "B", "B", "B", "B", "N", "N", "N", "N", "N", "N", "B", "B", "B", "B", "B", "B", "N", "B", "B", "B", "B", "N", "B", "N", "N", "N", "B", "N", "B", "N", "B", "N", "N", "B", "N", "B", "N", "N", "B", "B", "B", "B", "B", "B", "B", "N", "N", "N", "B", "N", "N", "N", "B", "B", "N", "B", "N", "B", "N", "B", "B", "N", "N", "N", "B", "B", "B", "B", "B", "B", "N", "N", "N", "N", "N", "N", "Sn", "Sn", "Pd", "Sn", "Sn", "Pd", "Pd", "Pd", "Sn", "Pd", "Sn", "Pd", "Sn", "Sn", "Pd", "Pd", "Sn", "Pd", "Sn", "Sn", "Pd", "Sn", "Pd", "Pd", "Sn", "Pd", "Sn"], "cartesian_positions_angstrom": [[0.599, 4.81, -14.698], [-3.24, 5.455, -14.385], [-0.901, 7.01, -14.483], [-3.903, 2.654, -13.554], [0.585, 2.513, -13.199], [0.171, 5.506, -12.112], [-0.192, 0.002, -12.343], [-1.697, 3.369, -11.954], [-3.011, 5.716, -11.787], [-3.781, 0.614, -11.801], [-5.29, 3.908, -11.683], [-5.108, 2.644, -9.616], [-2.512, 2.624, -9.583], [-3.808, 1.83, -9.573], [-2.556, 6.22, -9.539], [0.008, 2.615, -9.56], [-0.01, 6.231, -9.547], [-5.12, 6.265, -9.528], [-3.846, 5.552, -9.375], [1.272, 5.572, -9.343], [-6.387, 1.968, -9.348], [-1.274, 5.549, -9.335], [-1.253, 1.946, -9.315], [-3.834, 4.459, -8.337], [-2.556, 3.583, -8.321], [-3.832, 0.863, -8.346], [-6.38, 0.864, -8.34], [-1.279, 0.853, -8.31], [-5.103, -0.006, -8.316], [-1.275, 4.464, -8.32], [-5.101, 3.584, -8.316], [-2.563, -0.012, -8.306], [1.282, 4.467, -8.319], [0.003, 3.593, -8.301], [0.002, -0.023, -8.3], [-2.557, 2.686, -7.027], [-2.553, 6.308, -7.027], [-3.827, 1.781, -7.023], [-5.109, 2.681, -7.031], [0.002, 6.31, -7.019], [-0.002, 2.694, -7.015], [-5.109, 6.312, -7.006], [-3.832, 5.41, -6.997], [-1.279, 1.797, -6.98], [-6.392, 1.793, -6.99], [-1.275, 5.407, -6.986], [1.281, 5.409, -6.986], [-2.559, 3.593, -5.734], [-3.832, 4.502, -5.748], [-5.108, -0.008, -5.74], [-1.275, 0.893, -5.738], [-2.547, -0.01, -5.733], [-1.282, 4.496, -5.741], [-3.828, 0.882, -5.753], [0.001, 3.6, -5.729], [-5.106, 3.596, -5.737], [-7.663, -0.007, -5.728], [-6.386, 0.887, -5.746], [1.28, 4.5, -5.741], [-2.559, 2.7, -4.465], [-1.281, 1.804, -4.455], [-3.834, 1.8, -4.468], [-0.005, 2.704, -4.464], [-2.552, 6.318, -4.474], [-3.83, 5.417, -4.459], [-5.114, 2.7, -4.468], [-1.275, 5.415, -4.459], [0.001, 6.318, -4.469], [-5.109, 6.318, -4.468], [-6.391, 1.801, -4.463], [1.28, 5.416, -4.458], [-1.278, 4.517, -3.194], [-3.832, 0.903, -3.194], [1.278, 4.517, -3.194], [-1.278, 0.903, -3.194], [-3.832, 4.517, -3.194], [-6.387, 0.903, -3.194], [-2.555, 0.0, -3.194], [-2.555, 3.613, -3.194], [-7.665, 0.0, -3.194], [0.0, 3.613, -3.194], [-5.11, 0.0, -3.194], [-5.11, 3.613, -3.194], [0.0, 6.323, -1.916], [-2.555, 2.71, -1.916], [-5.11, 6.323, -1.916], [0.0, 2.71, -1.916], [-2.555, 6.323, -1.916], [-5.11, 2.71, -1.916], [-1.278, 1.807, -1.916], [-1.278, 5.42, -1.916], [-6.387, 1.807, -1.916], [1.278, 5.42, -1.916], [-3.832, 1.807, -1.916], [-3.832, 5.42, -1.916], [-1.278, 0.903, -0.639], [-1.278, 4.517, -0.639], [-6.387, 0.903, -0.639], [1.278, 4.517, -0.639], [-3.832, 0.903, -0.639], [-3.832, 4.517, -0.639], [0.0, 3.613, -0.639], [0.0, 7.227, -0.639], [-5.11, 3.613, -0.639], [-5.11, 7.227, -0.639], [-2.555, 3.613, -0.639], [-2.555, 7.227, -0.639], [0.0, 2.71, 0.639], [0.0, 6.323, 0.639], [-5.11, 2.71, 0.639], [-5.11, 6.323, 0.639], [-2.555, 2.71, 0.639], [-2.555, 6.323, 0.639], [1.278, 5.42, 0.639], [-1.278, 1.807, 0.639], [-3.832, 5.42, 0.639], [-6.387, 1.807, 0.639], [-1.278, 5.42, 0.639], [-3.832, 1.807, 0.639], [1.278, 4.517, 1.916], [-1.278, 0.903, 1.916], [-3.832, 4.517, 1.916], [-6.387, 0.903, 1.916], [-1.278, 4.517, 1.916], [-3.832, 0.903, 1.916], [-7.665, 0.0, 1.916], [0.0, 3.613, 1.916], [-5.11, 0.0, 1.916], [-5.11, 3.613, 1.916], [-2.555, 0.0, 1.916], [-2.555, 3.613, 1.916], [-5.11, 6.323, 3.194], [0.0, 2.71, 3.194], [-2.555, 6.323, 3.194], [-5.11, 2.71, 3.194], [0.0, 6.323, 3.194], [-2.555, 2.71, 3.194], [-6.387, 1.807, 3.194], [1.278, 5.42, 3.194], [-3.832, 1.807, 3.194], [-3.832, 5.42, 3.194], [-1.278, 1.807, 3.194], [-1.278, 5.42, 3.194], [-3.833, 0.896, 4.463], [0.0, 3.613, 4.457], [-5.106, 3.614, 4.456], [-2.555, -0.003, 4.459], [-5.108, -0.003, 4.461], [1.279, 4.513, 4.468], [0.0, 0.001, 4.46], [-1.28, 0.899, 4.468], [-3.832, 4.517, 4.472], [-6.386, 0.899, 4.467], [-2.556, 3.612, 4.462], [-1.279, 4.512, 4.471], [1.277, 5.412, 5.733], [0.004, 2.7, 5.742], [-3.824, 1.798, 5.727], [-0.004, 6.308, 5.744], [-5.103, 2.697, 5.738], [-6.381, 1.803, 5.728], [-5.112, 6.31, 5.741], [-1.27, 1.799, 5.733], [-2.546, 2.696, 5.748], [-2.552, 6.31, 5.748], [-3.83, 5.412, 5.74], [-1.28, 5.407, 5.739], [-0.001, 3.612, 6.982], [-2.554, -0.004, 6.988], [0.0, -0.002, 6.981], [-5.103, 3.608, 6.983], [-5.104, -0.004, 6.988], [1.281, 4.5, 7.011], [-3.831, 0.896, 7.015], [-1.277, 0.896, 7.023], [-2.55, 3.597, 7.018], [-6.385, 0.895, 7.017], [-3.827, 4.499, 7.019], [-1.278, 4.5, 7.021], [-6.384, 1.807, 8.293], [1.279, 5.4, 8.299], [0.001, 6.276, 8.315], [-1.286, 1.811, 8.31], [-5.106, 6.282, 8.31], [-3.819, 1.806, 8.308], [-2.553, 6.275, 8.329], [-1.277, 5.387, 8.324], [-3.827, 5.389, 8.322], [0.003, 2.673, 8.33], [-5.107, 2.671, 8.329], [-2.552, 2.678, 8.338], [-5.092, 0.14, 9.331], [-2.558, 0.136, 9.328], [0.001, 3.78, 9.336], [-0.012, 0.126, 9.337], [-5.102, 3.792, 9.344], [-2.559, 3.69, 9.552], [-3.831, 0.806, 9.55], [-1.279, 0.794, 9.559], [-6.387, 0.819, 9.562], [1.276, 4.435, 9.56], [-3.846, 4.474, 9.565], [-1.254, 4.462, 9.585], [-2.667, 2.546, 11.763], [-6.448, 1.589, 11.859], [-1.164, 0.248, 11.903], [-0.221, 5.273, 12.09], [-4.053, 5.716, 12.393], [-4.204, 0.269, 12.392], [-4.804, 3.183, 13.308], [-0.416, 2.989, 13.44], [-1.207, 0.148, 14.514], [-1.028, 5.796, 14.804], [-2.606, 3.503, 14.988], [-4.134, 5.734, 15.174], [-4.972, 0.844, 14.895], [1.212, 4.176, 15.285], [0.406, 1.563, 16.163], [-2.663, 1.254, 16.544], [-0.86, 5.826, 17.463], [-3.196, 4.246, 17.627], [-4.677, 6.495, 17.749], [-4.921, 1.912, 17.853], [1.287, 4.153, 17.977], [-1.043, 2.57, 18.306], [0.774, 7.166, 19.175], [-2.413, 6.852, 19.454], [-3.174, 4.185, 20.315], [-5.483, 2.581, 20.419], [0.748, 4.805, 20.598]]}, "structure_relaxed_in_r2scan": {"lattice_angstrom": [[2.555, 7.227, 0.0], [-7.665, 0.0, 0.0], [2.252, 2.566, 35.624]], "species": ["Sn", "Sn", "Pd", "Pd", "Pd", "Pd", "Sn", "Sn", "Pd", "Sn", "Sn", "N", "N", "B", "N", "N", "N", "N", "B", "B", "B", "B", "B", "N", "B", "N", "N", "N", "B", "N", "B", "B", "N", "B", "B", "N", "N", "B", "N", "N", "N", "N", "B", "B", "B", "B", "B", "B", "N", "B", "N", "B", "N", "N", "B", "B", "B", "N", "N", "N", "B", "B", "N", "N", "B", "N", "B", "N", "N", "B", "B", "N", "N", "N", "N", "N", "N", "B", "B", "B", "B", "B", "B", "N", "N", "N", "N", "N", "N", "B", "B", "B", "B", "B", "B", "N", "N", "N", "N", "N", "N", "B", "B", "B", "B", "B", "B", "N", "N", "N", "N", "N", "N", "B", "B", "B", "B", "B", "B", "N", "N", "N", "N", "N", "N", "B", "B", "B", "B", "B", "B", "N", "N", "N", "N", "N", "N", "B", "B", "B", "B", "B", "B", "N", "B", "B", "B", "B", "N", "B", "N", "N", "N", "B", "N", "B", "N", "B", "N", "N", "B", "N", "B", "N", "N", "B", "B", "B", "B", "B", "B", "B", "N", "N", "N", "B", "N", "N", "N", "B", "B", "N", "B", "N", "B", "N", "B", "B", "N", "N", "N", "B", "B", "B", "B", "B", "B", "N", "N", "N", "N", "N", "N", "Sn", "Sn", "Pd", "Sn", "Sn", "Pd", "Pd", "Pd", "Sn", "Pd", "Sn", "Pd", "Sn", "Sn", "Pd", "Pd", "Sn", "Pd", "Sn", "Sn", "Pd", "Sn", "Pd", "Pd", "Sn", "Pd", "Sn"], "cartesian_positions_angstrom": [[0.78, 5.086, -14.691], [-3.053, 5.743, -14.305], [-0.701, 7.266, -14.534], [-3.72, 2.843, -13.524], [0.771, 2.732, -13.314], [0.356, 5.69, -12.076], [-0.018, 0.23, -12.292], [-1.476, 3.504, -11.921], [-2.834, 5.829, -11.695], [-3.681, 0.752, -11.822], [-5.17, 4.021, -11.641], [-5.119, 2.673, -9.608], [-2.507, 2.658, -9.58], [-3.805, 1.853, -9.61], [-2.552, 6.261, -9.51], [0.007, 2.663, -9.543], [0.002, 6.274, -9.538], [-5.103, 6.319, -9.503], [-3.845, 5.563, -9.43], [1.292, 5.582, -9.43], [-6.39, 1.99, -9.363], [-1.264, 5.566, -9.378], [-1.255, 1.974, -9.333], [-3.832, 4.486, -8.344], [-2.552, 3.607, -8.352], [-3.824, 0.9, -8.33], [-6.373, 0.909, -8.318], [-1.274, 0.892, -8.303], [-5.096, 0.033, -8.337], [-1.27, 4.494, -8.321], [-5.1, 3.61, -8.342], [-2.558, 0.014, -8.334], [1.29, 4.502, -8.329], [0.014, 3.63, -8.323], [0.008, 0.014, -8.317], [-2.549, 2.71, -7.027], [-2.553, 6.324, -7.026], [-3.825, 1.807, -7.041], [-5.103, 2.71, -7.028], [0.008, 6.326, -7.016], [0.008, 2.714, -7.01], [-5.1, 6.327, -7.008], [-3.829, 5.42, -7.022], [-1.274, 1.817, -6.999], [-6.379, 1.819, -7.002], [-1.271, 5.431, -7.007], [1.288, 5.428, -7.017], [-2.55, 3.612, -5.754], [-3.827, 4.514, -5.752], [-5.104, -0.0, -5.752], [-1.274, 0.903, -5.744], [-2.556, 0.0, -5.747], [-1.27, 4.519, -5.744], [-3.83, 0.908, -5.749], [0.005, 3.612, -5.745], [-5.105, 3.613, -5.752], [-7.657, 0.0, -5.745], [-6.381, 0.909, -5.743], [1.28, 4.518, -5.748], [-2.552, 2.71, -4.471], [-1.277, 1.806, -4.467], [-3.83, 1.809, -4.47], [0.002, 2.708, -4.467], [-2.552, 6.326, -4.469], [-3.83, 5.422, -4.471], [-5.106, 2.71, -4.471], [-1.275, 5.424, -4.466], [0.001, 6.327, -4.468], [-5.107, 6.328, -4.468], [-6.382, 1.81, -4.465], [1.28, 5.424, -4.468], [-1.278, 4.517, -3.194], [-3.832, 0.903, -3.194], [1.278, 4.517, -3.194], [-1.278, 0.903, -3.194], [-3.832, 4.517, -3.194], [-6.387, 0.903, -3.194], [-2.555, 0.0, -3.194], [-2.555, 3.613, -3.194], [-7.665, 0.0, -3.194], [0.0, 3.613, -3.194], [-5.11, 0.0, -3.194], [-5.11, 3.613, -3.194], [0.0, 6.323, -1.916], [-2.555, 2.71, -1.916], [-5.11, 6.323, -1.916], [0.0, 2.71, -1.916], [-2.555, 6.323, -1.916], [-5.11, 2.71, -1.916], [-1.278, 1.807, -1.916], [-1.278, 5.42, -1.916], [-6.387, 1.807, -1.916], [1.278, 5.42, -1.916], [-3.832, 1.807, -1.916], [-3.832, 5.42, -1.916], [-1.278, 0.903, -0.639], [-1.278, 4.517, -0.639], [-6.387, 0.903, -0.639], [1.278, 4.517, -0.639], [-3.832, 0.903, -0.639], [-3.832, 4.517, -0.639], [0.0, 3.613, -0.639], [0.0, 7.227, -0.639], [-5.11, 3.613, -0.639], [-5.11, 7.227, -0.639], [-2.555, 3.613, -0.639], [-2.555, 7.227, -0.639], [0.0, 2.71, 0.639], [0.0, 6.323, 0.639], [-5.11, 2.71, 0.639], [-5.11, 6.323, 0.639], [-2.555, 2.71, 0.639], [-2.555, 6.323, 0.639], [1.278, 5.42, 0.639], [-1.278, 1.807, 0.639], [-3.832, 5.42, 0.639], [-6.387, 1.807, 0.639], [-1.278, 5.42, 0.639], [-3.832, 1.807, 0.639], [1.278, 4.517, 1.916], [-1.278, 0.903, 1.916], [-3.832, 4.517, 1.916], [-6.387, 0.903, 1.916], [-1.278, 4.517, 1.916], [-3.832, 0.903, 1.916], [-7.665, 0.0, 1.916], [0.0, 3.613, 1.916], [-5.11, 0.0, 1.916], [-5.11, 3.613, 1.916], [-2.555, 0.0, 1.916], [-2.555, 3.613, 1.916], [-5.11, 6.323, 3.194], [0.0, 2.71, 3.194], [-2.555, 6.323, 3.194], [-5.11, 2.71, 3.194], [0.0, 6.323, 3.194], [-2.555, 2.71, 3.194], [-6.387, 1.807, 3.194], [1.278, 5.42, 3.194], [-3.832, 1.807, 3.194], [-3.832, 5.42, 3.194], [-1.278, 1.807, 3.194], [-1.278, 5.42, 3.194], [-3.833, 0.903, 4.466], [0.001, 3.612, 4.469], [-5.111, 3.614, 4.468], [-2.556, 0.001, 4.468], [-5.108, -0.002, 4.469], [1.277, 4.516, 4.464], [0.001, 0.001, 4.468], [-1.277, 0.903, 4.469], [-3.832, 4.513, 4.466], [-6.385, 0.902, 4.466], [-2.554, 3.612, 4.473], [-1.275, 4.513, 4.468], [1.279, 5.417, 5.743], [0.001, 2.707, 5.75], [-3.83, 1.802, 5.747], [0.001, 6.321, 5.746], [-5.109, 2.708, 5.746], [-6.385, 1.804, 5.744], [-5.107, 6.321, 5.745], [-1.279, 1.803, 5.752], [-2.554, 2.703, 5.748], [-2.554, 6.32, 5.75], [-3.829, 5.409, 5.752], [-1.278, 5.411, 5.752], [-0.002, 3.623, 7.006], [-2.555, 0.01, 7.002], [0.0, 0.007, 7.007], [-5.103, 3.622, 7.007], [-5.105, 0.002, 7.01], [1.279, 4.516, 7.01], [-3.832, 0.905, 7.018], [-1.276, 0.906, 7.03], [-2.555, 3.606, 7.038], [-6.384, 0.908, 7.022], [-3.828, 4.513, 7.024], [-1.279, 4.512, 7.025], [-6.382, 1.824, 8.327], [1.279, 5.434, 8.327], [0.0, 6.308, 8.307], [-1.288, 1.834, 8.348], [-5.105, 6.31, 8.317], [-3.821, 1.83, 8.34], [-2.554, 6.298, 8.328], [-1.277, 5.41, 8.352], [-3.828, 5.408, 8.354], [0.0, 2.692, 8.332], [-5.107, 2.701, 8.334], [-2.553, 2.699, 8.334], [-5.092, 0.155, 9.359], [-2.558, 0.15, 9.356], [0.006, 3.812, 9.352], [-0.001, 0.138, 9.378], [-5.109, 3.824, 9.37], [-2.558, 3.699, 9.613], [-3.829, 0.837, 9.546], [-1.273, 0.823, 9.568], [-6.38, 0.848, 9.56], [1.276, 4.486, 9.544], [-3.851, 4.493, 9.567], [-1.25, 4.484, 9.57], [-2.635, 2.674, 11.825], [-6.44, 1.76, 11.894], [-1.167, 0.371, 11.947], [-0.264, 5.42, 12.2], [-4.037, 5.847, 12.426], [-4.234, 0.403, 12.487], [-4.748, 3.267, 13.386], [-0.443, 3.108, 13.511], [-1.17, 0.255, 14.586], [-0.98, 5.946, 14.939], [-2.596, 3.661, 15.061], [-4.075, 5.928, 15.261], [-4.938, 0.989, 14.999], [1.259, 4.293, 15.304], [0.438, 1.638, 16.286], [-2.651, 1.391, 16.622], [-0.862, 5.964, 17.592], [-3.174, 4.335, 17.689], [-4.678, 6.58, 17.854], [-4.915, 2.025, 17.972], [1.299, 4.28, 18.013], [-1.016, 2.692, 18.358], [0.777, 7.254, 19.329], [-2.412, 6.994, 19.583], [-3.124, 4.236, 20.358], [-5.454, 2.681, 20.559], [0.734, 4.859, 20.66]]}}], "notes_on_the_results": {"notes": ["the search could add or remove atoms at the chemical potentials given, as if from a reservoir, and the interface energy includes what that gained; had the two crystals been their only source, with pure elements left over, the same cells would give 3.92 J/m², or less if those elements reacted in turn"]}, "run_times": ["structure search with the learned potential PET-MAD, 2 runs (226 to 230 atoms): 841 to 1,536 s each on 16 vCPUs (AMD EPYC, Intel Xeon).", "r²SCAN relaxation in our DFT code, 2 runs (226 to 230 atoms): 323 to 540 s each on 16 vCPUs (Intel Xeon).", "r²SCAN single point in our DFT code (226 atoms): 1,578 s on 16 vCPUs (Intel Xeon).", "r²SCAN single point in our DFT code (230 atoms): 201 s on 16 vCPUs (Intel Xeon)."]}